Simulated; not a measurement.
{"formula": "AgZn2InTe4", "space_group": "I-42m", "property": "lattice thermal conductivity", "of": {"temperature_K": 300}, "method": {"name": "the phonons' Boltzmann equation with three-phonon, four-phonon and isotope scattering, and wave-like tunnelling between branches, on forces from r²SCAN+rVV10", "program": "The DFT code, phono3py 4.13 and FourPhonon 1.3, with our own scripts for the force constants", "known_error": "In our test of r²SCAN near 300 K on 44 crystals that are bonded in three dimensions, it lay typically 13% above single crystals' measured values and 50% above polycrystals', and one in ten was off by a factor of 2."}, "notes": ["The crystal is taken as perfectly ordered, and any mixing of its elements on one kind of site, as in a solid solution, would usually lower the conductivity, and greatly if their masses differ widely.", "The conductivity is a mean over directions, for the perfect lattice as it is at 0 K, whether or not that survives to this temperature.", "The force constants were fitted to the forces in 140 randomly displaced supercells, with Born charges found by perturbation theory with r²SCAN.", "The strongest bonds set the cubic forces' share, which says little of a loosely held atom.", "The carriers' medians are weighted by the heat that each mode carries, and that of the free path needn't be the product of the other two. These medians follow whichever modes still carry the heat, so more scattering can raise them.", "Branches are counted from the lowest at each wavevector.", "The phonons' mesh has 1,210 wavevectors, and a listed mode's share of the heat is that of all its equivalent wavevectors together. The modes nearest Γ also stand for the longer waves that the mesh misses, so their shares, and those of the lowest frequencies, depend on the mesh. The four-phonon rates are sampled at random, so the lifetime and share of a mode that is scattered mostly that way can be far off.", "Tunnelling between branches is in the conductivity, and is left out of the shares of the heat and of the medians.", "The grains' walls are taken to scatter every phonon. The values by axis within one grain have the bulk crystal's tunnelling.", "Wavevectors q are in the reciprocal axes of the conventional cell.", "The values leave out spin–orbit coupling.", "The remaining notes are on the crystal's structure and ground state.", "r²SCAN+rVV10 puts Cu's and Ag's filled d levels too high, so such a compound's gap is typically 0.6 to 1.1 eV too narrow, and can close.", "With spin–orbit coupling a gap in r²SCAN+rVV10 is usually too narrow, so it needn't be nearer the real one than the gap without."], "caution": "Some of these results are doubtful; see the notes after them.", "values": {"conductivity_W_per_m_K": 3.6, "conductivity_by_axis_W_per_m_K": {"a": 3.7, "b": 3.7, "c": 3.3}, "isotopically_pure_conductivity_W_per_m_K": 3.6, "conductivity_in_100_nm_grains_W_per_m_K": 1.9, "conductivity_by_axis_within_one_100_nm_grain_W_per_m_K": {"a": 2.0, "b": 2.0, "c": 1.6}, "frequency_below_which_heat_is_carried_in_100_nm_grains_cm-1": {"50%": 36, "90%": 89}, "percent_of_heat_by_the_lowest_three_branches_in_100_nm_grains": 53, "lattice_thermal_diffusivity_mm2_per_s": 2.7, "isochoric_heat_capacity_MJ_per_m3_K": 1.31, "heat_carriers": {"median_free_path_nm": 95, "median_speed_km_per_s": 1.6, "median_lifetime_ps": 61, "percent_of_heat_capacity_that_carries_half_the_heat": 0.77}, "frequency_below_which_heat_is_carried_cm-1": {"50%": 25, "90%": 69}, "percent_of_heat_by_frequency_cm-1": {"0 to 10": 10, "10 to 20": 29, "20 to 30": 21, "30 to 40": 13, "40 to 50": 7, "50 to 60": 7, "60 to 70": 4, "70 to 80": 3, "80 to 90": 2, "over 90": 5}, "percent_of_heat_by_branch": {"1": 30, "2": 24, "3": 19, "4": 2, "5": 3, "6": 2, "7 to 24": 19}, "modes_that_carry_the_most_heat": [{"branch": 3, "at": "q = (1/11, 0, 0)", "equivalent_wavevectors": 4, "frequency_cm-1": 16, "speed_km_per_s": 3.3, "lifetime_ps": 180, "percent_of_heat": 5.4}, {"branch": 3, "at": "q = (1/11, 0, 1/5)", "equivalent_wavevectors": 8, "frequency_cm-1": 26, "speed_km_per_s": 3.4, "lifetime_ps": 63, "percent_of_heat": 3.7}, {"branch": 1, "at": "q = (1/11, 0, 1/5)", "equivalent_wavevectors": 8, "frequency_cm-1": 10, "speed_km_per_s": 1.4, "lifetime_ps": 340, "percent_of_heat": 3.2}, {"branch": 2, "at": "q = (1/11, 0, 0)", "equivalent_wavevectors": 4, "frequency_cm-1": 10, "speed_km_per_s": 1.9, "lifetime_ps": 280, "percent_of_heat": 3.0}, {"branch": 3, "at": "q = (0, 0, 1/5)", "equivalent_wavevectors": 2, "frequency_cm-1": 18, "speed_km_per_s": 3.3, "lifetime_ps": 170, "percent_of_heat": 3.0}, {"branch": 3, "at": "q = (1/11, 1/11, 0)", "equivalent_wavevectors": 4, "frequency_cm-1": 24, "speed_km_per_s": 3.4, "lifetime_ps": 88, "percent_of_heat": 2.5}, {"branch": 2, "at": "q = (1/11, 0, 1/5)", "equivalent_wavevectors": 8, "frequency_cm-1": 15, "speed_km_per_s": 2.0, "lifetime_ps": 120, "percent_of_heat": 2.4}, {"branch": 1, "at": "q = (1/11, 0, 0)", "equivalent_wavevectors": 4, "frequency_cm-1": 9, "speed_km_per_s": 1.8, "lifetime_ps": 250, "percent_of_heat": 2.4}], "heat_capacity_weighted_anharmonic_linewidth_percent_of_frequency": 1.8, "cubic_forces_at_classical_thermal_displacements_percent_of_harmonic": 22, "four_phonon_percent_of_heat_carrying_phonons_scattering": 24, "tunnelling_percent_of_conductivity": 2}, "structure": {"cell": {"a": 6.259, "c": 12.526}, "sites": [["Ag", "2a", 0, 0, 0], ["Zn", "4d", 0, 0.5, 0.25], ["In", "2b", 0, 0, 0.5], ["Te", "8i", 0.2472, 0.2472, 0.1335]], "relaxed_in": "r²SCAN+rVV10", "starting_structure": "a calculated one from the Materials Project"}, "ground_state": {"method": "r²SCAN+rVV10", "program": "dft", "energy_above_hull_meV_per_atom": 10, "magnetic_order": "none"}, "notes_on_the_results": {"notes": ["The conductivity would be 35% higher without four-phonon scattering, and 1% lower in the relaxation-time approximation.", "Our own correction for the longest sound waves, which phono3py's mesh samples poorly, gives 13% of the conductivity.", "Tunnelling isn't calculated again for the mean values without four-phonon scattering, with one isotope of each element and in grains, but is held at 0.09 W/(m K).", "By the fitted force constants, the lowest optical mode at Γ is 40 cm⁻¹, moving the atoms mostly perpendicular to c, with 45% of its kinetic energy on Te, 31% on Ag and 21% on Zn; and the lowest mode of the waves that double the cell, at q = (1/2, 1/2, 0), is 30 cm⁻¹, moving the atoms mostly perpendicular to c, with 45% of its kinetic energy on Te, 35% on Ag and 19% on In. Under 40 cm⁻¹ the fit can be off by tens of cm⁻¹, and can hide a weak instability.", "A separate calculation of its harmonic spectrum, by frozen waves, found no imaginary mode at its own wavevectors."]}, "run_times": {"this_property": ["Drawing of randomly displaced supercells: 2 s on 4 vCPUs (AMD EPYC).", "r²SCAN+rVV10 single point, 128 runs: from 7 s (32 atoms, 2×2×2 k-mesh) to 31 s (40 atoms, 12 k-points) on 16 vCPUs (AMD EPYC), summing to 29 min.", "r²SCAN+rVV10 single point, 16 runs (24 atoms, 9 k-points): 21 to 43 s each on 4 vCPUs (AMD EPYC), summing to 6.7 min.", "r²SCAN DFPT permittivity and Born charges with their ground state (8 atoms, 5×5×5 k-mesh, 7×7×7 k-mesh for the density and further k-points of its own for the field's response): 4.7 min on 4 vCPUs (Intel Xeon 6975P-C).", "phono3py and FourPhonon, phonon Boltzmann transport with three-phonon scattering and randomly sampled four-phonon processes, after a fit of force constants to given forces (8 atoms, 1,210 three-phonon q-points): 2.3 min on 16 vCPUs (AMD EPYC).", "Together these used 9.2 vCPU-hours."]}}